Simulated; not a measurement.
{"formula": "SrHfO3", "space_group": "Pnma", "property": "relaxed structure and ground state", "method": {"name": "rVV10", "program": "VASP 6.6.1", "in_general": "The crystal is relaxed with density functional theory in VASP, a plane-wave PAW code, using rVV10, a nonlocal van der Waals functional, with spin. DFT starts from a learned potential's guess (PET-MAD or PET-OMat) where that lies near the starting structure, and from the starting structure too where the guess goes far. A few collinear magnetic orders are tried wherever a moment survives, and the relaxation keeps the starting symmetry unless such an order lowers it. All this is at 0 K, for perfectly ordered crystals, without zero-point energy, spin–orbit coupling or a Hubbard U. VASP gives the energies, forces and stresses, and our own optimiser moves the atoms and the cell, with the stress corrected for the finite cutoff."}, "structure": {"cell": {"a": 5.861, "b": 8.244, "c": 5.821}, "sites": [["Sr", "4c", 0.029, 0.25, 0.4939], ["Hf", "4a", 0, 0, 0], ["O", "4c", 0.4826, 0.25, 0.5734], ["O", "8d", 0.2153, 0.5386, 0.7151]], "relaxed_in": "rVV10", "starting_structure": "a calculated one from the Materials Project", "before_relaxation": {"space_group": "Pnma", "cell": {"a": 5.777, "b": 8.141, "c": 5.761}, "sites": [["Sr", "4c", 0.0244, 0.25, 0.4948], ["Hf", "4a", 0, 0, 0], ["O", "4c", 0.4866, 0.25, 0.5663], ["O", "8d", 0.2193, 0.5348, 0.7193]]}}, "values": {"volume_Å3_per_atom": 14.06, "density_g_per_cm3": 7.42, "formation_energy_eV_per_atom": -3.575, "band_gap_eV": 4.2, "least_direct_gap_eV": 4.21, "magnetic_order": "none"}, "notes_on_the_results": {"notes": ["Relaxed SrHfO₃: space group Pnma, 20 atoms in the primitive cell, 14.06 Å³ per atom, 7.42 g/cm³", "Neighbours: Sr has 10 O at 2.53 to 3.31 Å [2 more O at 3.45 Å]. Hf has 6 O at 2.11 Å [HfO₆ octahedron]. O1 has 2 Hf at 2.11 Å (156° apart) and 4 Sr (2 at 2.53 to 2.70 and 2 at 3.24 to 3.31 Å). O2 has 2 Hf at 2.11 Å (157° apart) and 3 Sr (1 at 2.56, 1 at 2.81 and 1 at 2.92 Å). The shortest Sr–Hf distance is 3.45 Å.", "Formation energy: −3.575 eV per atom, from fcc Sr (space group Fm-3m), hcp Hf (space group P6_3/mmc) and O₂ molecules.", "Magnetism: no moments survive from a start with parallel spins.", "Band gap (rVV10): 4.20 eV, indirect, from a point near k = (0.43, 0.12, 0.5) to Γ. The least direct gap is 4.21 eV, at Γ. Here k is in the reciprocal axes of the conventional cell."]}, "run_times": {"this_calculation": ["VASP, rVV10 single point, 2 runs (20 atoms): 98 s (24 k-points, spin-polarised, light settings) and 1.7 min (72 k-points) on 32 vCPUs (AMD EPYC).", "The learned potential PET-OMat, finite-difference Hessian to precondition DFT's relaxation (20 atoms): 9 s on 4 vCPUs (AMD EPYC).", "VASP, rVV10 relaxation (20 atoms, 24 k-points, 3 steps): 3.7 min on 32 vCPUs (AMD EPYC).", "VASP, rVV10 single point with band energies (20 atoms, 36 k-points, bands at 88 k-points): 2.9 min on 32 vCPUs (AMD EPYC).", "Together these used 5.3 vCPU-hours."]}}